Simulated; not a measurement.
{"formula": "Rb2PaI2Cl4", "space_group": "I4/mmm", "property": "electric field gradients and quadrupole couplings", "method": {"name": "r²SCAN+rVV10", "program": "dft", "known_error": "In our tests on 74 crystals, none a known magnet or with a U, 83 quadrupole couplings lay typically 10% from the measured ones, but small ones can be far off, and in four salts with nearly degenerate d orbitals Fe's Mössbauer splittings were mostly 1.6 to 3 times too large."}, "notes": ["The gradients are for atoms at rest. Vzz is the tensor's principal value of largest size. A coupling is the size of eQVzz/h, for the isotope's tabulated quadrupole moment Q (Stone, IAEA, INDC(NDS)-0833, 2021).", "Spin–orbit coupling is left out, which can move the gradients at and beside Pa and I. In our tests it moved some heavy elements' by next to nothing, and Bi's in Bi₂Se₃ by over half.", "The gradients are those of the magnetic state, whose order, uneven filling of the orbitals or slight distortion can give a site a gradient or an asymmetry that the structure's symmetry forbids. Where it makes a site's atoms differ, the largest is given. An NQR line leaves out the hyperfine field of that order, which would split it.", "The remaining notes are on the crystal's structure and ground state.", "Few compounds of Pa have been made, so a missing competing phase is likelier than usual.", "A partly filled 5f shell has several states in r²SCAN, and a calculation can end in one that is up to 0.1 eV per atom above the lowest, with another gap and another ranking of the magnetic orders.", "r²SCAN puts the filled 5f levels of protactinium too high and the empty ones too low, so the real gap may be much wider than r²SCAN's, as it was by 1.5 to 2 eV in our tests of three dioxides.", "With spin–orbit coupling a gap in r²SCAN+rVV10 is usually too narrow, so it needn't be nearer the real one than the gap without.", "r²SCAN+rVV10 can choose the wrong magnetic order, or give one to a crystal that really has none."], "caution": "The crystal's structure or ground state is in some doubt; see the notes after the results.", "structure": {"cell": {"a": 7.578, "c": 11.341}, "sites": [["Rb", "4d", 0, 0.5, 0.25], ["Pa", "2a", 0, 0, 0], ["I", "4e", 0, 0, 0.269], ["Cl", "8h", 0.2444, 0.2444, 0]], "relaxed_in": "r²SCAN+rVV10", "starting_structure": "a calculated one from the Alexandria database"}, "values": {"sites": {"Rb": {"Vzz_1e21_V_per_m2": 1.5, "asymmetry": 0.0, "isotope": "87Rb", "quadrupole_coupling_size_MHz": 4.85, "highest_NQR_line_MHz": 2.42}, "Pa": {"Vzz_1e21_V_per_m2": null}, "I": {"Vzz_1e21_V_per_m2": 5.43, "asymmetry": 0.0, "isotope": "127I", "quadrupole_coupling_size_MHz": 90.4, "highest_NQR_line_MHz": 27.1}, "Cl": {"Vzz_1e21_V_per_m2": -0.7, "asymmetry": 0.53, "Vzz_axis": "at right angles to c", "isotope": "35Cl", "quadrupole_coupling_size_MHz": 1.37, "highest_NQR_line_MHz": 0.718}}}, "ground_state": {"method": "r²SCAN+rVV10", "program": "dft", "energy_above_hull_meV_per_atom": 24, "magnetic_order": "antiferromagnetic", "kind_of_order_is_decided_in_this_method": false}, "notes_on_the_results": {"notes": ["In 10²¹ V/m², Vzz comes out as +29.6 (asymmetry 0.00) at Pa. That isn't given as a value, since the f shell may be partly filled, and this calculation can't be relied on for which of its orbitals are filled.", "By Löwdin's projections, Cl's p orbital along the axis of Vzz holds 1.84 electrons, and the two across it 1.80 each on average. These counts move charge from anions to cations, so they compare only between sites with like neighbours, and to about 0.03 electron. In our tests an imbalance of under 0.2 electron followed the gradient poorly.", "The remaining notes are on the crystal's structure and ground state.", "The ground state's moments on protactinium are the spins alone, without the orbital moments that spin–orbit coupling brings. The real moments on protactinium, and their order, may be quite different, or they may vanish.", "The magnetic order is undecided, since the lowest states are too close to rank with confidence. The spins lie 7.6 Å or more apart and hardly couple, so they would be paramagnetic at all but the lowest temperatures.", "The gap depends on the order: in r²SCAN+rVV10 and on the same k-points, another state, with a net moment of 1.0 μB per formula unit, has a gap that is 0.06 eV narrower."]}, "run_times": {"this_property": ["r²SCAN+rVV10 single point with electric field gradients (18 atoms, 64 k-points, spin-polarised): 24 s on 16 vCPUs (Intel Xeon).", "r²SCAN+rVV10 single point (18 atoms, 64 k-points, spin-polarised): 31 s on 16 vCPUs (Intel Xeon).", "Together these used 15 vCPU-minutes."]}}